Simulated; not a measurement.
{"formula": "PrAg2Ge2", "space_group": "I4/mmm", "property": "optical response and colour of a metal", "method": {"name": "r²SCAN", "program": "our DFT code", "known_error": "In our tests on 21 metals, its reflectance near 633 nm missed the measured one by 4 percentage points in the median, but by 19 to 28 in copper, TiN and AuAl₂, and in an earlier test by 38 in VN."}, "notes": ["The spectrum is that of independent particles, without local fields or spin–orbit coupling. The free electrons' damping isn't calculated, but taken as 0.1 eV. The transitions between bands are smeared by 0.1 eV, and their lifetimes, which would smooth peaks and dips, are left out.", "A reflectance is a flat surface's at normal incidence, and the colour is that of its mirror reflection in daylight. They and ε are means over polarisations. The film is free-standing and has that mean ε, and the sunlight is AM1.5G. The sphere is far smaller than the wavelength, and a value for a range is a mean over photon energy.", "r²SCAN puts the filled d bands of Ag too high, so any transitions from them begin too low, in a true metal by some tenths of an eV. The 4f electrons of Pr are held in the core, so every transition from or to them is missing.", "The lowest plasmon is taken as the first energy at which ε₁ rises through zero with an ε₂ under 2, or under 5 if that zero is sharp. The strongest peak of energy loss can lie far higher. Over 8 eV ε₁ often grazes zero, so the plasmon can be many eV wide, and another zero could have counted. Its energy hasn't been tested against measurement.", "The remaining notes are on the crystal's structure and ground state.", "Pr is calculated as trivalent, with its 4f electrons held in the core, so their moment and levels are left out. Its PAW file is pslibrary's, regenerated with an added f projector that was set by agreement with VASP."], "values": {"unscreened_plasma_energy_of_free_electrons_eV": 4.35, "least_unscreened_plasma_energy_over_polarisations_eV": 4.0, "polarisation_of_plasmon_and_onset": "across c", "lowest_plasmon_eV": 14.0, "interband_onset_eV": null, "reflectance_percent": {"450 nm": 46, "550 nm": 47, "633 nm": 47, "650 nm": 48}, "permittivity_at_633_nm": {"ε1": -0.13, "ε2": 14}, "interband_ε2": {"0.5 eV": 26, "0.75 eV": 32, "1 eV": 40, "1.25 eV": 28, "1.5 eV": 20, "2 eV": 13, "3 eV": 13, "5 eV": 9.6}, "plasmonic_quality_−ε1/ε2_at_633_nm": 0.01, "colour_CIELAB": {"L*": 74, "a*": -1, "b*": 0, "C*": 1}, "sunlight_absorbed_by_an_opaque_piece_percent": 45, "daylight_through_a_10_nm_film_percent": 31, "width_of_hyperbolic_range_eV": 0.0, "absorption_of_a_small_sphere_in_water_um2_per_um3": {"400 to 700 nm": 17, "700 to 1350 nm": 6.4}, "mean_interband_ε2_from_800_to_2500_nm": 30}, "structure": {"cell": {"a": 4.312, "c": 11.03}, "sites": [["Pr", "2a", 0, 0, 0], ["Ag", "4d", 0, 0.5, 0.25], ["Ge", "4e", 0, 0, 0.3893]], "relaxed_in": "r²SCAN", "starting_structure": "a calculated one from the Materials Project"}, "ground_state": {"method": "r²SCAN", "program": "our DFT code", "energy_above_hull_meV_per_atom": 0, "magnetic_order_without_4f_moments": "none"}, "notes_on_the_results": {"notes": ["The free electrons' plasma energy is 4.35 eV (4.5 across c and 4.0 along c). The plasmon is given for light polarised across c, where the crystal conducts best. That polarisation's ε₁ first rises through zero at 0.74 eV, but with an ε₂ of 24 that is too damped to count as a plasmon. The lowest zero that is sharp, or has little loss, is the plasmon at 14.00 eV.", "Up to 8 eV, the mean ε₂ of the transitions between bands has a local peak of 41 at 0.9 eV. For light polarised across c, the ε₂ of the transitions between bands is already over 1 at 0.3 eV, the lowest energy that is looked at, so no onset is given. A clear window, in which it stays under 1 just above the plasmon, is looked for only where the plasmon lies under 5 eV.", "At 633 nm, by axis, ε is 2.9 + 11i across c and −6.2 + 18i along c. Depending on the polarisation, it reflects 41% across c and 59% along c, a contrast of 19 points by the unrounded values.", "The absorption of a small sphere of it in water has no strong, clear peak between 0.5 and 5 eV, but rises to 53 μm² per μm³ by 5 eV. The sphere's plasmon needs ε₁ near −3.5 and a small ε₂.", "From 1.79 eV to 3.87 eV, ε₁ is negative for one polarisation and positive for another, and that is the widest of several such stretches. But to count as hyperbolic it has to be larger in size than ε₂ in both, and no such range is 0.05 eV wide. Within that stretch it comes nearest at 2.02 eV, where ε is 4.0 + 12i across c and −5.6 + 17i along c."]}, "run_times": {"this_property": ["Our DFT code, r²SCAN single point with independent-particle optics (5 atoms, 576 k-points, 35 empty bands): 2.0 min on 4 vCPUs (AMD EPYC)."]}}